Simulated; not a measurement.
{"formula": "RhSbSe", "space_group": "P2_13", "property": "doping limits", "method": {"name": "r²SCAN supercells of the charged native defects, at one k-point, corrected for their size, and set against HSE06's band edges", "program": "VASP 6.6.1, with our DFT code for the band edges and the permittivity, and pydefect 0.10.1 for the correction", "known_error": "Where two crystals' limits differed by 0.75 eV or more, the one with the lower value had reached the higher measured carrier density in 26 of 26 p-type pairs, mostly against three oxides, and 36 of 47 n-type ones, and in wide gaps the limits can be too hopeful by 0.7 eV or more."}, "notes": ["A limit is the Fermi level at which the first of these native defects costs nothing, and says nothing of whether a dopant dissolves or is shallow."], "caution": "The crystal's structure or ground state is in some doubt; see the notes after the results.", "values": {"host_band_gap_eV": 1.19, "p_type_limit_above_valence_band_eV": -0.21, "n_type_limit_below_conduction_band_eV": -0.67, "growth_for_these_limits": "the best for each doping"}, "structure": {"cell": {"a": 6.224}, "sites": [["Rh", "4a", 0.2539, 0.2539, 0.2539], ["Sb", "4a", 0.6271, 0.6271, 0.6271], ["Se", "4a", 0.8713, 0.8713, 0.8713]], "relaxed_in": "r²SCAN", "starting_structure": "a calculated one from the Materials Project"}, "ground_state": {"method": "r²SCAN", "program": "our DFT code", "energy_above_hull_meV_per_atom": 0, "magnetic_order": "none"}, "notes_on_the_results": {"notes": ["The limits are from vacancies of Rh, Sb and Se; interstitial Rh, Sb and Se; the antisites Rh on Sb, Rh on Se, Sb on Rh, Sb on Se, Se on Rh and Se on Sb. Net charges are in brackets, with any spin. The elements' usual charges are no guide here, so each is taken with its electrons paired at growing charges of both signs, up to one that is too great for it, and beyond 4 only as far as its ions' full charges lead. Unpaired electrons are tried where one of those states has a level for them. A listed state needn't be the defect's stable one anywhere in the gap, and at a high charge may include carriers that the host traps beside it. A defect that rebuilds its bonds in a way that wasn't calculated may cost less, which would make a limit too hopeful. The supercell has 48 atoms, and its images lie 10.8 Å apart. There, at one mean-value k-point, away from Γ, VASP relaxed 167 defect structures with PBEsol, and then, with r²SCAN, each defect's best at each charge that it held. A relaxation stops, often at its first step in the second functional, once it is predicted to gain under 4 meV more in the first or 8 meV in the second, and that gain is counted. One that runs out of steps may have up to 50 meV left. The size correction (after Kumagai and Oba) uses a static permittivity of 25.", "Aligned by the mean electrostatic potential, HSE06's valence-band top lies 0.24 eV below r²SCAN's, and its conduction-band bottom 0.07 eV above r²SCAN's, whose gap is 0.89 eV with the supercell's settings. These values leave out spin–orbit coupling, which narrows the ground state's gap by 0.05 eV. The chemical potentials are bounded by the crystal's competing phases, calculated in our DFT code with r²SCAN at 0 K. Any lower form of its own formula is ignored.", "p-type limit: −0.21 eV, counted from the valence-band top into the gap, and so inside the band. Only with the Fermi level there would Se on Sb (+) cost nothing. By HSE06's edges that is too near the edge to tell whether p-type doping is hindered. This is in the growth that favours p-type doping most, with chemical potentials, counted from the elements at 0 K, of −0.58 eV for Rh, −0.47 eV for Sb and −0.86 eV for Se, in equilibrium with solid RhSb₂ from the Materials Project and solid RhSb from the Materials Project.", "In that growth, with the Fermi level at the valence-band top, the formation energies, in the order in which the donors would pin it, are 0.21 eV for Se on Sb (+), 2.21 eV for Sb on Rh (4+), 2.79 eV for Sb on Rh (5+, spin 1/2), 1.75 eV for Sb on Rh (3+, spin 1/2), 2.68 eV for Se on Rh (4+, spin 1/2), 2.73 eV for the Rh vacancy (4+, spin 1/2), 1.41 eV for Sb on Rh (2+), 2.25 eV for Se on Rh (3+), 2.29 eV for the Rh vacancy (3+), 1.64 eV for the Se vacancy (2+), 3.63 eV for interstitial Rh (4+, spin 1/2), 4.58 eV for interstitial Sb (5+), 3.68 eV for Rh on Se (4+, spin 1/2), 2.81 eV for interstitial Rh (3+), 4.69 eV for Rh on Se (5+), 3.95 eV for interstitial Se (4+), 4.05 eV for interstitial Sb (4+, spin 1/2), 2.05 eV for Se on Rh (2+, spin 1/2), 4.13 eV for Rh on Sb (4+), 3.25 eV for Rh on Se (3+, spin 1), 3.26 eV for the Sb vacancy (3+), 2.68 eV for the Sb vacancy (2+, spin 1/2), 4.17 eV for interstitial Sb (3+), 2.87 eV for interstitial Rh (2+, spin 1/2), 2.90 eV for the Rh vacancy (2+, spin 1/2), 2.91 eV for Rh on Se (2+, spin 3/2), 2.95 eV for Rh on Sb (2+, spin 1), 1.95 eV for Se on Rh (+), 1.97 eV for the Se vacancy (+, spin 1/2), 2.13 eV for Sb on Rh (+, spin 1/2), 4.35 eV for interstitial Se (2+), 5.11 eV for interstitial Sb (2+, spin 1/2), 2.65 eV for Rh on Se (+, spin 1), 2.67 eV for Rh on Sb (+, spin 1/2), 2.68 eV for the Sb vacancy (+), 3.08 eV for the Rh vacancy (+), 3.22 eV for interstitial Rh (+) and 5.69 eV for interstitial Sb (+). Where a defect costs more at a greater charge, by these energies it never takes that charge with the Fermi level in the gap. Se on Sb (+) has 1 Se at 2.54 Å and 3 Rh at 2.55 Å, where Sb had 3 Rh at 2.61 Å and 1 Se at 2.63 Å.", "n-type limit: −0.67 eV, counted from the conduction-band bottom into the gap, and so inside the band. Only with the Fermi level there would the Rh vacancy (3−), Sb on Se (−) and Se on Sb (−) cost nothing. This is in the growth that favours n-type doping most, with chemical potentials, counted from the elements at 0 K, of −0.49 eV for Rh, −0.80 eV for Sb and −0.63 eV for Se.", "In that growth, with the Fermi level at the conduction-band bottom, the formation energies, in the order in which the acceptors would pin it, are 2.02 eV for the Rh vacancy (3−), 0.67 eV for Sb on Se (−), 0.67 eV for Se on Sb (−), 2.25 eV for the Rh vacancy (2−, spin 1/2), 2.39 eV for the Sb vacancy (2−, spin 1/2), 3.74 eV for interstitial Rh (3−), 3.57 eV for interstitial Rh (2−, spin 1/2), 2.10 eV for Rh on Se (−), 2.33 eV for Rh on Sb (−, spin 1/2), 2.52 eV for the Rh vacancy (−, spin 1), 2.64 eV for the Sb vacancy (−), 3.24 eV for interstitial Rh (−) and 7.17 eV for interstitial Sb (−). Where a defect costs more at a greater charge, by these energies it never takes that charge with the Fermi level in the gap. Around the Rh vacancy (3−), its 3 nearest Se (at first 2.57 Å away) move about 0.05 Å outwards, and its 3 nearest Sb (at first 2.61 Å away) move about 0.1 Å inwards.", "The Se vacancy (4+), the Se vacancy (3+), Rh on Sb (3+), Rh on Sb (5+), Sb on Se (+), Se on Sb (3+) and Se on Sb (2+) are left out, since each doesn't hold that charge here, and takes electrons from the valence band or from distant atoms. The Sb vacancy (3−), the Se vacancy (2−), the Se vacancy (−), interstitial Sb (3−), interstitial Sb (2−), interstitial Se (2−), interstitial Se (−), Rh on Sb (2−), Rh on Se (3−), Rh on Se (2−), Sb on Rh (2−), Sb on Rh (−), Sb on Se (3−), Sb on Se (2−), Se on Rh (−), Se on Sb (3−) and Se on Sb (2−) are left out, since each doesn't hold that charge here, and gives electrons to the conduction band or to distant atoms. Whether a defect holds a charge was tested only in PBEsol or r²SCAN, so a state that is left out might be held with the Fermi level between r²SCAN's band edge and HSE06's. Both limits lie beyond r²SCAN's own band edges, so such a state could pin the Fermi level sooner. A hole or an electron in a wide orbital that is made of a band's own states is taken to move with that band's edge from r²SCAN to HSE06. The formation energies above include that change, which is 0.47 eV for the Rh vacancy (+), 0.47 eV for the Rh vacancy (2+, spin 1/2), 0.24 eV for the Rh vacancy (4+, spin 1/2), 0.47 eV for the Sb vacancy (3+), 0.71 eV for interstitial Rh (4+, spin 1/2), 0.13 eV for interstitial Sb (+), 0.47 eV for interstitial Sb (5+), 0.07 eV for interstitial Sb (2+, spin 1/2), 0.24 eV for Rh on Sb (2+, spin 1), 0.94 eV for Rh on Sb (4+), 0.47 eV for Rh on Se (3+, spin 1), 1.42 eV for Rh on Se (5+), 0.24 eV for Rh on Se (2+, spin 3/2), 0.71 eV for Rh on Se (4+, spin 1/2), 0.47 eV for Sb on Rh (4+), 0.24 eV for Sb on Rh (3+, spin 1/2), 0.07 eV for Sb on Rh (+, spin 1/2), 0.71 eV for Sb on Rh (5+, spin 1/2), 0.47 eV for Se on Rh (3+), 0.24 eV for Se on Rh (2+, spin 1/2), 0.71 eV for Se on Rh (4+, spin 1/2), 0.13 eV for the Rh vacancy (3−), 0.13 eV for the Rh vacancy (2−, spin 1/2), 0.13 eV for the Sb vacancy (−), 0.13 eV for the Sb vacancy (2−, spin 1/2), 0.26 eV for interstitial Rh (3−), 0.20 eV for interstitial Rh (2−, spin 1/2), 0.13 eV for interstitial Sb (−), 0.07 eV for Rh on Sb (−, spin 1/2) and 0.13 eV for Se on Sb (−).", "The remaining notes are on the crystal's structure and ground state.", "Without spin–orbit coupling, a narrow gap in r²SCAN of a compound of Sb, Te, Hg or Tl can be too wide as well as too narrow."]}, "run_times": {"this_property": ["Our DFT code, HSE06 single point with band energies (12 atoms, 54 k-points, bands at 5 k-points): 1.7 min on 16 vCPUs (AMD EPYC).", "Our DFT code, HSE06 single point (12 atoms, 54 k-points): 33 s on 16 vCPUs (AMD EPYC).", "Our DFT code, r²SCAN single point with band energies (12 atoms, 5×5×5 k-mesh, bands at 4 k-points): 10 s on 4 vCPUs (AMD EPYC).", "Our DFT code, r²SCAN DFPT Γ-point phonons, permittivity and Born charges with their ground state (12 atoms, 5×5×5 k-mesh, further k-points of its own for the field's response): 73 s on 16 vCPUs (AMD EPYC).", "pydefect, finite-size charge corrections, 236 runs: 1 to 3 s each on 4 vCPUs, summing to 8.3 min.", "Its runs, timed or not, include those on the perfect crystal, and any on an element, but not those behind its hull of competing phases."]}}